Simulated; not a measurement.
{"formula": "Pd5Cu5Au2", "space_group": "C2/m", "property": "optical response and colour of a metal", "method": {"name": "r²SCAN", "program": "dft", "known_error": "In our tests on 21 metals, its reflectance near 633 nm missed the measured one by 4 percentage points in the median, but by 19 to 28 in copper, TiN and AuAl₂, and in an earlier test by 38 in VN."}, "notes": ["The spectrum is that of independent particles, without local fields or spin–orbit coupling. The free electrons' damping isn't calculated, but taken as 0.1 eV. The transitions between bands are smeared by 0.1 eV, and their lifetimes, which would smooth peaks and dips, are left out.", "A reflectance is a flat surface's at normal incidence, and the colour is that of its mirror reflection in daylight. They and ε are means over polarisations. The film is free-standing and has that mean ε, and the sunlight is AM1.5G. The sphere is far smaller than the wavelength, and a value for a range is a mean over photon energy.", "r²SCAN puts the filled d bands of Cu too high, so any transitions from them begin too low, in a true metal by some tenths of an eV.", "The lowest plasmon is taken as the first energy at which ε₁ rises through zero with an ε₂ under 2, or under 5 if that zero is sharp."], "values": {"unscreened_plasma_energy_of_free_electrons_eV": 5.47, "least_unscreened_plasma_energy_over_polarisations_eV": 5.01, "polarisation_of_plasmon_and_onset": "in the direction in which the crystal conducts best", "lowest_plasmon_eV": null, "interband_onset_eV": null, "reflectance_percent": {"450 nm": 54, "550 nm": 60, "633 nm": 63, "650 nm": 64}, "permittivity_at_633_nm": {"ε1": -8.8, "ε2": 17}, "interband_ε2": {"0.5 eV": 55, "0.75 eV": 32, "1 eV": 34, "1.25 eV": 29, "1.5 eV": 23, "2 eV": 16, "3 eV": 10, "5 eV": 5.5}, "plasmonic_quality_−ε1/ε2_at_633_nm": 0.51, "colour_CIELAB": {"L*": 82, "a*": 1, "b*": 5, "C*": 5}, "sunlight_absorbed_by_an_opaque_piece_percent": 34, "daylight_through_a_10_nm_film_percent": 28, "width_of_hyperbolic_range_eV": 0.0, "absorption_of_a_small_sphere_in_water_um2_per_um3": {"400 to 700 nm": 20, "700 to 1350 nm": 4.7}, "mean_interband_ε2_from_800_to_2500_nm": 32}, "structure": {"cell": {"a": 11.741, "b": 3.678, "c": 8.706, "beta": 116.52}, "sites": [["Pd", "2a", 0, 0, 0], ["Pd", "4i", 0.163, 0, 0.4964], ["Pd", "4i", 0.2441, 0, 0.2417], ["Cu", "2d", 0, 0.5, 0.5], ["Cu", "4i", 0.3328, 0, 0.9987], ["Cu", "4i", 0.4145, 0, 0.7514], ["Au", "4i", 0.0824, 0, 0.7541]], "relaxed_in": "r²SCAN", "starting_structure": "a calculated one from the Alexandria database"}, "ground_state": {"method": "r²SCAN", "program": "dft", "energy_above_hull_meV_per_atom": 33, "magnetic_order": "none"}, "notes_on_the_results": {"notes": ["The free electrons' plasma energy is 5.47 eV (5.9 at 11° from a, 5.4 along b and 5.0 at 37° from c). The plasmon is given for light polarised in the direction in which the crystal conducts best. That polarisation's ε₁ first rises through zero at 7.13 eV, but with an ε₂ of 2.9 that is too damped to count as a plasmon. With such a loss a zero counts only if its width is under a fifth of its energy, and this one's width is 5.48 eV. That polarisation has no plasmon up to 24 eV.", "For light polarised in the direction in which the crystal conducts best, the ε₂ of the transitions between bands is already over 1 at 0.3 eV, the lowest energy that is looked at, so no onset is given.", "The absorption of a small sphere of it in water has no strong, clear peak between 0.5 and 5 eV, but rises to 88 μm² per μm³ by 5 eV. The sphere's plasmon needs ε₁ near −3.5 and a small ε₂.", "From 7.12 eV to 7.17 eV, ε₁ is negative for one polarisation and positive for another. But to count as hyperbolic it has to be larger in size than ε₂ in both, and no such range is 0.05 eV wide. Within that stretch it comes nearest at 7.14 eV, where ε is −0.03 + 3.0i along b and 0.03 + 3.0i at 9° from c."]}, "run_times": {"this_property": ["r²SCAN single point with independent-particle optics (12 atoms, 400 k-points, 191 bands, k·p interpolation between the k-points): 1.7 min on 16 vCPUs (AMD EPYC)."]}}